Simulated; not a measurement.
{"formula": "Na2InPuI6", "space_group": "R3", "property": "electric field gradients and quadrupole couplings", "method": {"name": "r²SCAN+U (U = 1 eV on Pu)", "program": "dft", "known_error": "In our tests on 74 crystals, none a known magnet or with a U, 83 quadrupole couplings lay typically 10% from the measured ones, but small ones can be far off, and in four salts with nearly degenerate d orbitals Fe's Mössbauer splittings were mostly 1.6 to 3 times too large."}, "notes": ["The gradients are for atoms at rest. Vzz is the tensor's principal value of largest size. A coupling is the size of eQVzz/h, for the isotope's tabulated quadrupole moment Q (Stone, IAEA, INDC(NDS)-0833, 2021). A site's number counts its element's sites in the structure's order.", "Spin–orbit coupling is left out, which can move the gradients at and beside In, Pu and I. In our tests it moved some heavy elements' by next to nothing, and Bi's in Bi₂Se₃ by over half.", "The remaining notes are on the crystal's structure and ground state.", "r²SCAN+U can choose the wrong magnetic order, or give one to a crystal that really has none."], "caution": "The crystal's structure or ground state is in some doubt; see the notes after the results.", "structure": {"cell": {"a": 8.091, "c": 22.408}, "sites": [["Na", "3a", 0, 0, 0], ["Na", "3a", 0, 0, 0.4883], ["In", "3a", 0, 0, 0.1865], ["Pu", "3a", 0, 0, 0.6752], ["I", "9b", 0.0032, 0.3447, 0.4163], ["I", "9b", 0.0169, 0.6349, 0.2545]], "relaxed_in": "r²SCAN+U (U = 1 eV on Pu)", "starting_structure": "a calculated one from the Alexandria database"}, "values": {"sites": {"Na1": {"Vzz_1e21_V_per_m2": 0.049, "asymmetry": 0.35, "isotope": "23Na", "quadrupole_coupling_size_MHz": 0.122, "highest_NQR_line_MHz": 0.062}, "Na2": {"Vzz_1e21_V_per_m2": -0.034, "asymmetry": 0.25, "isotope": "23Na", "quadrupole_coupling_size_MHz": 0.087, "highest_NQR_line_MHz": 0.044}, "In": {"Vzz_1e21_V_per_m2": 0.8, "asymmetry": 0.28, "isotope": "115In", "quadrupole_coupling_size_MHz": 15.0, "highest_NQR_line_MHz": 2.48}, "Pu": {"Vzz_1e21_V_per_m2": null}, "I1": {"Vzz_1e21_V_per_m2": 15.1, "asymmetry": 0.71, "Vzz_axis": "towards a neighbouring Pu", "isotope": "127I", "quadrupole_coupling_size_MHz": 251, "highest_NQR_line_MHz": 69.6}, "I2": {"Vzz_1e21_V_per_m2": 13.3, "asymmetry": 0.63, "isotope": "127I", "quadrupole_coupling_size_MHz": 222, "highest_NQR_line_MHz": 62.4}}}, "ground_state": {"method": "r²SCAN+U", "program": "dft", "energy_above_hull_meV_per_atom": 23, "magnetic_order": "ferromagnetic", "kind_of_order_is_decided_in_this_method": false}, "notes_on_the_results": {"notes": ["In 10²¹ V/m², Vzz comes out as +5.18 (asymmetry 0.27) at Pu. That isn't given as a value, since the f shell may be partly filled, and this calculation can't be relied on for which of its orbitals are filled.", "By Löwdin's projections, I1's p orbital along the axis of Vzz holds 1.71 electrons, and the two across it 1.85 each on average; I2's p orbital along the axis of Vzz holds 1.70 electrons, and the two across it 1.84 each on average. These counts move charge from anions to cations, so they compare only between sites with like neighbours, and to about 0.03 electron. In our tests an imbalance of under 0.2 electron followed the gradient poorly.", "The gradients are those of the magnetic state, whose order, uneven filling of the orbitals or slight distortion can give a site a gradient or an asymmetry that the structure's symmetry forbids. Where it makes a site's atoms differ, the largest is given. Vzz runs from +11.8 to +15.1 at I1 and from +10.1 to +13.3 at I2. An NQR line leaves out the hyperfine field of that order, which would split it.", "The remaining notes are on the crystal's structure and ground state.", "The ground state's moments on plutonium are the spins alone, without the orbital moments that spin–orbit coupling brings. The real moments on plutonium, and their order, may be quite different, or they may vanish.", "The magnetic order is undecided, since the lowest states are too close to rank with confidence. The spins lie 8.1 Å or more apart and hardly couple, so they would be paramagnetic at all but the lowest temperatures.", "An order of the f orbitals shifts atoms by up to 0.03 Å, which is averaged out in the structure that is given.", "The electrons with a U may settle in several states, and this is the lowest that a search found in this cell."]}, "run_times": {"this_property": ["r²SCAN+U single point with electric field gradients (10 atoms, 120 k-points, spin-polarised): 3.4 min on 16 vCPUs (Intel Xeon).", "r²SCAN+U single point (10 atoms, 120 k-points, spin-polarised): 2.6 min on 16 vCPUs (Intel Xeon).", "Together these used 97 vCPU-minutes."]}}